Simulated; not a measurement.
{"material": "amorphous SiO₂/largely crystalline HfO₂ with an oxide layer of 50% Dy and 50% Ge", "family": "dipole layers between amorphous silica and largely crystalline hafnia", "design": {"dopant": "Ge", "codopant": "Dy", "share": 50}, "added_cations_1e14_per_cm2": {"Dy": 3.63, "Ge": 3.63}, "method": "Learned potentials made this structure. NEP89 quenched the two films, and PET-MAD relaxed them, and then, with every mass set to 25 u, melted the middle of the stack at 5000 K, held it at 3200 K for 4.5 ps, cooled it to 1400 K in 9 ps and then to 100 K, and relaxed it. r²SCAN in our DFT code at 500 eV (PAW, Γ point, dipole correction) then relaxed it for up to 12 steps, towards 0.12 eV/Å. Atoms tagged 0 stayed where the potentials put them, and those tagged 2 moved as one body. The undoped stacks' and crystalline oxides' values were calculated beforehand in our DFT code, with the same PAW files. A threshold shift is the vacuum step of a blank, which is the same stack with a layer of HfO₂, less this stack's. The learned potential is poor for open 4f shells, so it melted Y in place of Dy, and only the DFT relaxation tells the two apart. There Dy is trivalent, with its 4f electrons held in the core, so their levels are left out of the gap.", "check_against_measurements": "This method missed its check: for six elements, differences between mean shifts were 0.32 V off, where 0.25 was allowed and predicting no change gives 0.44. That supports a large change's direction, and not its size. The other quantities are unchecked. Measured with Dy alone, in other stacks: about −0.25 V from a 1 nm cap, of which an unknown share reached the interface (Van Elshocht et al., Journal of Vacuum Science and Technology B 27, 209, 2009). No measured shift was compared for Ge.", "limits": "There is no silicon channel, gate metal or fixed charge, and the layer was put at the interface by hand. The potentials have no explicit long-range electrostatics. PET-MAD's energies favour large dipoles more than r²SCAN's do, so it probably exaggerates differences between layers. The slab's free faces can set its gap. The melt's height is fixed by an assumed volume for each oxide, which the added thickness mostly repeats.", "note": "This is one small glass. Its step scatters from glass to glass by 0.6 to 1.2 V, depending on the layer, so only the mean of many is a prediction. A state's shares are as our DFT code divides it among the atoms, and another division would give other shares.", "caution": "Some of these results are doubtful; see the notes after them.", "zero_of_the_shifts": "The blank only adds HfO₂ to HfO₂, which should shift nothing, yet its vacuum step lies 0.26 ± 0.05 V from that of the stack with no layer, for an unknown cause. So the zero of these shifts is unsure by about that much, and those from the blank were mostly more negative than the measured ones. This layer's mean shift is negative from the blank and positive from the stack with no layer, so the calculation doesn't show which way it moves a threshold.", "threshold_shift_of_all_cells_V": {"mean": -0.188, "standard_error": 0.068, "cells": 127, "mean_from_the_stack_with_no_layer": 0.074}, "r2SCAN": {"vacuum_step_hafnia_less_silica_eV": -1.305, "slab_gap_eV": 3.835, "highest_filled_state_shares": {"O": 0.94, "Si": 0.02, "Hf": 0.0, "Dy": 0.03, "Ge": 0.01}, "lowest_empty_state_shares": {"O": 0.4, "Si": 0.0, "Hf": 0.59, "Dy": 0.01, "Ge": 0.0}, "threshold_shift_V": -0.254, "largest_force_left_eV_per_angstrom": 0.105, "dopants": {"Dy": {"effective_coordination_number": 5.03, "oxygen_bond_angstrom": 2.28, "share_of_its_oxygens_on_Si": 0.25, "share_of_its_oxygens_on_Hf": 0.65}, "Ge": {"effective_coordination_number": 4.38, "oxygen_bond_angstrom": 1.783, "share_of_its_oxygens_on_Si": 0.12, "share_of_its_oxygens_on_Hf": 0.76}}, "Si_O_Si_bridges": 44, "oxygens_on_one_Si": 8, "O_O_bonds": 0}, "structure_from_the_learned_potentials": {"cell_angstrom": [10.5, 10.5, 29.0], "elements": "O O Si O O O O Si Si O O Si O O O Si O O Si Si Si O O Si O O O Si O O Si Si O O O O O Si Si O O O Si Si O O Si O O Si O O O O O O O O O Si O Si Si O O O O Si Si O O Si O Hf O Hf O Hf Hf O O Hf Hf O O O O Hf O O O O O O O Hf O Hf O Hf O Hf O O Hf O O Hf O O O Hf O Hf O O O O O Hf O O O Hf O O O O Hf Hf O Hf Hf Hf O O O Hf O O O O O Hf O O O Dy O Ge O O Dy O O Ge O O Dy O O Dy Ge Ge O O", "tags": "0111010001010011100100100000110011000100101011101110101000011010111101111122111211212222112221121111121221112222222211111211121212211212222112221111111111111111111111", "positions_angstrom": [[2.293, 9.936, 7.169], [7.688, 3.241, 11.152], [8.271, 7.457, 11.458], [4.613, 10.288, 14.859], [10.026, 10.475, 7.374], [0.744, 5.543, 12.517], [7.614, 9.796, 6.066], [3.198, 8.731, 6.575], [0.568, 2.601, 8.642], [10.447, 3.292, 17.379], [9.346, 1.275, 5.278], [4.659, 9.319, 10.91], [1.461, 1.271, 8.65], [9.196, 4.045, 5.409], [9.362, 6.083, 14.43], [6.11, 6.801, 9.682], [9.551, 3.652, 13.452], [6.15, 9.936, 8.221], [1.002, 10.329, 8.069], [8.73, 2.088, 10.634], [3.392, 6.002, 7.451], [3.493, 7.612, 7.728], [0.89, 4.376, 15.044], [0.441, 7.893, 5.775], [5.853, 1.203, 6.26], [0.282, 7.858, 7.416], [1.754, 5.787, 7.518], [6.083, 5.442, 6.717], [7.447, 7.649, 10.054], [4.907, 7.917, 10.042], [0.398, 6.431, 8.227], [9.341, 2.633, 6.198], [2.294, 3.54, 17.042], [3.627, 2.695, 10.215], [2.081, 8.043, 5.503], [0.166, 2.857, 7.1], [4.703, 9.292, 6.093], [2.996, 4.102, 9.674], [6.062, 10.117, 6.605], [10.09, 9.16, 5.194], [5.841, 10.431, 10.668], [6.029, 2.026, 8.72], [3.148, 1.414, 11.127], [9.2, 10.286, 5.969], [0.783, 9.461, 9.479], [1.525, 3.766, 9.138], [0.61, 8.9, 11.004], [9.614, 5.577, 7.631], [0.731, 10.008, 12.172], [7.221, 4.788, 11.649], [9.805, 2.68, 9.621], [6.267, 6.156, 8.16], [9.644, 8.254, 11.262], [4.55, 5.86, 6.25], [3.363, 10.353, 10.59], [10.116, 6.56, 5.263], [7.469, 5.895, 5.944], [5.995, 3.833, 6.721], [8.076, 2.392, 7.178], [6.504, 0.573, 9.36], [7.404, 7.976, 12.746], [9.087, 5.544, 6.054], [0.466, 1.066, 12.496], [3.85, 4.76, 8.421], [1.73, 7.748, 11.36], [2.722, 5.27, 10.793], [6.076, 5.475, 10.67], [1.404, 6.161, 11.171], [6.465, 2.39, 7.203], [9.447, 1.448, 11.961], [0.442, 6.27, 9.814], [10.342, 4.986, 13.785], [2.42, 1.887, 19.46], [8.606, 1.126, 19.772], [4.784, 0.56, 21.797], [8.276, 1.822, 23.376], [1.024, 8.764, 18.416], [1.334, 0.262, 19.451], [0.948, 2.161, 15.875], [6.522, 2.973, 23.805], [6.75, 4.54, 13.151], [6.068, 8.819, 13.941], [10.022, 4.408, 22.274], [6.521, 4.605, 20.165], [4.783, 5.81, 21.792], [10.029, 0.532, 23.75], [1.272, 0.566, 21.792], [4.778, 7.07, 23.373], [4.742, 8.956, 12.477], [5.767, 7.418, 15.418], [10.031, 8.223, 23.803], [8.279, 8.538, 21.99], [4.781, 8.537, 21.984], [6.655, 9.79, 20.127], [6.364, 7.338, 19.416], [4.777, 1.822, 23.376], [4.663, 1.619, 17.428], [4.858, 8.899, 19.589], [3.0, 1.775, 15.242], [4.794, 5.53, 19.615], [1.647, 0.68, 17.235], [1.273, 1.823, 23.375], [3.732, 7.206, 19.029], [1.273, 3.29, 21.983], [1.275, 7.073, 23.37], [3.02, 9.65, 20.139], [5.504, 2.499, 14.652], [8.666, 10.117, 16.211], [6.532, 0.532, 23.748], [4.776, 3.284, 21.981], [3.025, 5.78, 23.735], [10.029, 9.66, 22.276], [8.272, 5.816, 21.793], [3.024, 4.403, 22.271], [8.273, 3.289, 21.985], [1.267, 5.813, 21.79], [10.451, 9.442, 15.81], [3.082, 4.55, 20.086], [8.577, 5.16, 17.676], [1.325, 3.468, 19.073], [0.598, 1.38, 14.064], [3.026, 8.22, 23.801], [5.135, 5.365, 17.633], [3.624, 0.191, 16.7], [10.151, 4.445, 20.154], [6.526, 5.781, 23.749], [9.142, 1.673, 16.073], [6.526, 8.222, 23.806], [4.317, 7.193, 16.827], [6.532, 9.656, 22.279], [8.284, 0.565, 21.794], [8.075, 8.532, 19.088], [8.398, 5.226, 19.619], [6.524, 4.407, 22.276], [8.007, 2.781, 18.741], [10.024, 2.974, 23.803], [3.026, 0.531, 23.743], [8.278, 7.07, 23.377], [3.025, 2.972, 23.801], [9.336, 7.058, 19.604], [9.823, 9.832, 20.154], [1.278, 8.54, 21.979], [10.022, 5.782, 23.745], [3.029, 9.656, 22.276], [7.403, 10.111, 14.704], [3.206, 5.804, 15.945], [1.37, 5.476, 18.277], [7.88, 6.199, 15.856], [8.479, 5.836, 11.574], [4.321, 1.37, 14.112], [8.277, 10.492, 18.182], [0.622, 6.801, 16.249], [4.512, 3.47, 16.445], [4.126, 1.502, 12.431], [1.632, 1.79, 11.597], [1.068, 8.424, 16.668], [7.537, 3.821, 15.898], [2.798, 8.602, 16.318], [1.097, 6.96, 19.74], [8.018, 0.862, 9.849], [8.128, 8.211, 17.094], [7.704, 2.776, 13.945], [1.586, 5.284, 16.481], [8.665, 3.253, 17.154], [10.425, 1.797, 19.582], [4.838, 9.248, 17.668]]}, "structure_after_r2SCAN": {"cell_angstrom": [10.5, 10.5, 29.0], "elements": "O O Si O O O O Si Si O O Si O O O Si O O Si Si Si O O Si O O O Si O O Si Si O O O O O Si Si O O O Si Si O O Si O O Si O O O O O O O O O Si O Si Si O O O O Si Si O O Si O Hf O Hf O Hf Hf O O Hf Hf O O O O Hf O O O O O O O Hf O Hf O Hf O Hf O O Hf O O Hf O O O Hf O Hf O O O O O Hf O O O Hf O O O O Hf Hf O Hf Hf Hf O O O Hf O O O O O Hf O O O Dy O Ge O O Dy O O Ge O O Dy O O Dy Ge Ge O O", "tags": "0111010001010011100100100000110011000100101011101110101000011010111101111122111211212222112221121111121221112222222211111211121212211212222112221111111111111111111111", "positions_angstrom": [[2.293, 9.936, 7.169], [7.748, 3.259, 11.303], [8.406, 7.466, 11.334], [4.895, 10.509, 14.577], [10.026, 10.475, 7.374], [0.875, 5.578, 12.396], [7.614, 9.796, 6.066], [3.198, 8.731, 6.575], [0.568, 2.601, 8.642], [10.712, 3.383, 17.07], [9.346, 1.275, 5.278], [4.691, 9.28, 10.814], [1.461, 1.271, 8.65], [9.196, 4.045, 5.409], [9.576, 6.19, 14.273], [6.194, 6.785, 9.676], [9.699, 3.714, 13.394], [6.15, 9.936, 8.221], [1.002, 10.329, 8.069], [8.754, 2.121, 10.647], [3.392, 6.002, 7.451], [3.493, 7.612, 7.728], [1.168, 4.478, 14.791], [0.441, 7.893, 5.775], [5.853, 1.203, 6.26], [0.282, 7.858, 7.416], [1.754, 5.787, 7.518], [6.083, 5.442, 6.717], [7.553, 7.639, 9.95], [4.984, 7.879, 9.982], [0.398, 6.431, 8.227], [9.341, 2.633, 6.198], [2.63, 3.711, 16.74], [3.655, 2.646, 10.014], [2.081, 8.043, 5.503], [0.166, 2.857, 7.1], [4.703, 9.292, 6.093], [3.002, 4.078, 9.623], [6.062, 10.117, 6.605], [10.09, 9.16, 5.194], [5.897, 10.393, 10.662], [6.029, 2.026, 8.72], [3.158, 1.343, 10.864], [9.2, 10.286, 5.969], [0.832, 9.46, 9.448], [1.506, 3.779, 9.145], [0.732, 8.894, 10.96], [9.614, 5.577, 7.631], [0.845, 9.989, 12.134], [7.373, 4.874, 11.725], [9.784, 2.721, 9.6], [6.267, 6.156, 8.16], [9.768, 8.264, 11.181], [4.55, 5.86, 6.25], [3.418, 10.283, 10.346], [10.116, 6.56, 5.263], [7.469, 5.895, 5.944], [5.995, 3.833, 6.721], [8.076, 2.392, 7.178], [6.519, 0.577, 9.354], [7.544, 8.008, 12.601], [9.087, 5.544, 6.054], [0.584, 1.063, 12.355], [3.85, 4.76, 8.421], [1.885, 7.768, 11.26], [2.829, 5.255, 10.743], [6.204, 5.502, 10.731], [1.538, 6.186, 11.086], [6.465, 2.39, 7.203], [9.528, 1.444, 11.924], [0.503, 6.284, 9.8], [10.511, 5.05, 13.666], [2.792, 2.038, 19.061], [8.976, 1.239, 19.363], [5.174, 0.742, 21.366], [8.666, 2.003, 22.945], [1.356, 8.9, 17.98], [1.676, 0.42, 19.052], [1.25, 2.343, 15.604], [6.912, 3.155, 23.374], [7.069, 4.812, 13.296], [6.253, 9.041, 13.682], [10.412, 4.589, 21.842], [6.89, 4.802, 19.742], [5.174, 5.991, 21.36], [10.419, 0.713, 23.319], [1.663, 0.747, 21.361], [5.168, 7.251, 22.942], [4.761, 8.927, 12.378], [6.0, 7.628, 15.073], [10.422, 8.404, 23.372], [8.67, 8.72, 21.558], [5.171, 8.718, 21.553], [7.043, 9.965, 19.692], [6.677, 7.523, 18.983], [5.167, 2.004, 22.945], [5.052, 1.839, 17.026], [5.217, 9.083, 19.196], [3.27, 2.0, 14.951], [5.17, 5.707, 19.173], [1.96, 0.836, 16.903], [1.664, 2.004, 22.943], [4.091, 7.385, 18.604], [1.663, 3.471, 21.552], [1.666, 7.254, 22.938], [3.379, 9.822, 19.715], [5.691, 2.707, 14.096], [8.939, 10.207, 15.78], [6.923, 0.713, 23.316], [5.166, 3.465, 21.55], [3.416, 5.962, 23.304], [10.419, 9.841, 21.845], [8.662, 5.997, 21.361], [3.415, 4.584, 21.839], [8.664, 3.47, 21.554], [1.658, 5.995, 21.358], [10.752, 9.613, 15.41], [3.466, 4.715, 19.657], [8.804, 5.243, 17.175], [1.707, 3.63, 18.711], [0.851, 1.474, 13.859], [3.416, 8.402, 23.37], [5.544, 5.568, 17.193], [3.962, 0.408, 16.408], [10.53, 4.652, 19.732], [6.917, 5.962, 23.318], [9.325, 1.836, 15.71], [6.916, 8.403, 23.375], [4.58, 7.386, 16.467], [6.922, 9.837, 21.847], [8.674, 0.746, 21.363], [8.369, 8.661, 18.569], [8.763, 5.338, 19.139], [6.915, 4.588, 21.844], [8.36, 2.935, 18.458], [10.414, 3.155, 23.372], [3.416, 0.712, 23.312], [8.668, 7.251, 22.946], [3.415, 3.153, 23.37], [9.626, 7.194, 19.064], [10.234, 9.972, 19.745], [1.669, 8.721, 21.548], [10.413, 5.963, 23.314], [3.42, 9.837, 21.845], [7.643, 10.452, 14.266], [3.571, 5.916, 15.581], [1.672, 5.676, 17.885], [7.778, 6.029, 15.255], [8.648, 5.853, 11.458], [4.494, 1.534, 13.779], [8.694, 10.62, 17.749], [1.068, 6.978, 15.742], [4.897, 3.669, 16.023], [4.124, 1.405, 12.15], [1.646, 1.736, 11.319], [1.4, 8.596, 16.229], [7.525, 3.729, 15.712], [3.136, 8.811, 15.925], [1.351, 7.152, 19.335], [8.014, 0.908, 9.877], [8.323, 8.397, 16.593], [7.954, 2.602, 13.838], [1.941, 5.454, 16.123], [8.906, 3.358, 16.818], [10.787, 1.954, 19.239], [5.186, 9.468, 17.292]]}, "notes_on_the_results": {"known_limit": "Where our DFT code holds a lanthanide's 4f shell in the core, it uses pslibrary's PAW files with an added f projector. That projector was set by agreement with VASP, so a repeat in VASP isn't wholly independent. "}, "run_times": ["melt and quench of 2 cells with the learned potential PET-MAD, 64 runs (166 atoms): 1,964 to 5,375 s each on 4 vCPUs (AMD EPYC, Intel Xeon).", "r²SCAN relaxation in our DFT code, 128 runs (166 atoms): 105 to 1,311 s each on 16 vCPUs (AMD EPYC, Intel Xeon).", "HSE06 single point in our DFT code, 4 runs (166 atoms): 472 to 553 s each on 16 vCPUs (AMD EPYC)."]}